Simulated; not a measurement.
{"material": "amorphous Ta₀.₉Al₀.₁O₂.₄ on GaN", "family": "amorphous insulators on GaN and silicon carbide", "design": {"channel": "GaN", "host": "Ta", "guest": "Al", "share": 0.1, "nitrogen": 0}, "what": "one periodic stack of amorphous Ta₀.₉Al₀.₁O₂.₄ and GaN(0001), with two interfaces", "formula": "Al3Ga120Ta27H18N120O81", "method": "Quenched from the melt with the learned potential PET-MAD, and partly relaxed in r²SCAN with the channel's inner planes held. The barriers use this stack's line-up, HSE06 edges for the channel, and dielectric-dependent PBE0 edges for the vibrating glass. The channel is two mirrored halves, whose backs are capped with hydrogen and face each other across a gap.", "check_against_measurements": {"summary": "Barriers for holes were compared with 18 photoemission values from three groups, mostly of simple oxides on GaN. A change of insulator within one group's values was 0.63 eV off, against 1.03 eV for predicting no change, but among the metal oxides alone it was hardly better than predicting no change. Barriers for electrons failed the same check (1.6 eV off, no better than no change), and oxynitrides, the interface's own dipole and the other properties are unchecked.", "properties": {"barrier for holes": {"bar": "missed, with an error in a change of 0.63 eV, where 0.5 was allowed and predicting no change gives 1.03", "least_change_taken_as_resolved": "0.65 eV"}}, "failed": {"barrier for electrons": "an error in a change of 1.63 eV, against a bar of 0.50 and 1.60 for predicting no change"}}, "known_limit": "Against 12 measured cases on GaN and SiC, ten of this method's conduction edges were within about 0.8 eV, as often high as low. MgO's was about 3 eV too low, and that of an oxide of Al and Ti 1.5 eV too high. So a change in the barrier for electrons between insulators was no better than predicting none.", "caveats": ["By our own rule, a cell is partly crystallised if its cations' strongest Bragg peak is over half a perfect crystal's. Glassy ones have 0.15 to 0.4 of it, and some lie between.", "The hybrid's gaps of these glasses can miss those of real films by about 2 eV either way. Silica's is 9.9 eV against a measured 8.9 (Afanas'ev and Stesmans, 2000), and MgO's barriers on GaN are 2.3 eV for holes and 0.1 for electrons, against a measured 1.2 and 2.8 (Supardan and colleagues, 2019)."], "against_photoemission": "This very pair wasn't compared. In the check's Ta₂O₅ on GaN, the insulator's conduction edge over the channel's valence edge is 0.78 eV above one group's measured value, and the barrier for holes is 0.44 eV above one group's measured value. This design may miss by another amount.", "quench_ps": 13.8, "partly_crystallised": false, "strongest_bragg_peak_of_the_cations": 0.276, "barriers_ev": {"electrons": 1.359, "holes": 1.235}, "r2scan_gap_at_one_k_point_ev": 2.389, "largest_force_left_ev_angstrom": 0.058, "structure_from_learned_potential": {"lattice_angstrom": [[9.567, 5.524, 0.0], [-9.567, 5.524, 0.0], [0.0, 0.0, 45.198]], "sites_fractional": [["Ga", 0.0027, 0.5084, 0.6208], ["Ga", 0.1686, 0.8379, 0.6211], ["Ga", 0.0047, 0.0108, 0.6201], ["Ga", 0.1695, 0.342, 0.62], ["Ga", 0.332, 0.6705, 0.6204], ["Ga", 0.3334, 0.1737, 0.6208], ["Ga", 0.5009, 0.5071, 0.6192], ["Ga", 0.6726, 0.8385, 0.62], ["Ga", 0.5028, 0.0084, 0.6205], ["Ga", 0.6694, 0.3386, 0.6205], ["Ga", 0.8339, 0.6706, 0.6192], ["Ga", 0.8333, 0.1724, 0.6207], ["N", 0.1683, 0.6723, 0.6059], ["N", 0.3341, 0.0061, 0.6072], ["N", 0.1687, 0.1746, 0.6055], ["N", 0.3337, 0.5067, 0.6053], ["N", 0.5024, 0.8382, 0.6082], ["N", 0.5027, 0.3391, 0.6072], ["N", 0.6689, 0.6722, 0.6056], ["N", 0.8366, 0.0078, 0.6059], ["N", 0.6692, 0.173, 0.6058], ["N", 0.8351, 0.5034, 0.6057], ["N", 0.0025, 0.8411, 0.6076], ["N", 0.0002, 0.3393, 0.6074], ["Ga", 0.1667, 0.667, 0.5632], ["Ga", 0.3333, 0.0008, 0.5637], ["Ga", 0.1669, 0.1677, 0.563], ["Ga", 0.333, 0.5007, 0.5628], ["Ga", 0.5003, 0.8338, 0.5639], ["Ga", 0.5005, 0.3338, 0.5636], ["Ga", 0.667, 0.6674, 0.5628], ["Ga", 0.8341, 0.0014, 0.5631], ["Ga", 0.6674, 0.1677, 0.5631], ["Ga", 0.8336, 0.4998, 0.5631], ["Ga", 0.0007, 0.8346, 0.5637], ["Ga", 0.9999, 0.3341, 0.5637], ["N", 0.0, 0.5, 0.5492], ["N", 0.1667, 0.8333, 0.5492], ["N", 0.0, 0.0, 0.5492], ["N", 0.1667, 0.3333, 0.5492], ["N", 0.3333, 0.6667, 0.5492], ["N", 0.3333, 0.1667, 0.5492], ["N", 0.5, 0.5, 0.5492], ["N", 0.6667, 0.8333, 0.5492], ["N", 0.5, 0.0, 0.5492], ["N", 0.6667, 0.3333, 0.5492], ["N", 0.8333, 0.6667, 0.5492], ["N", 0.8333, 0.1667, 0.5492], ["Ga", 0.0, 0.5, 0.5059], ["Ga", 0.1667, 0.8333, 0.5059], ["Ga", 0.0, 0.0, 0.5059], ["Ga", 0.1667, 0.3333, 0.5059], ["Ga", 0.3333, 0.6667, 0.5059], ["Ga", 0.3333, 0.1667, 0.5059], ["Ga", 0.5, 0.5, 0.5059], ["Ga", 0.6667, 0.8333, 0.5059], ["Ga", 0.5, 0.0, 0.5059], ["Ga", 0.6667, 0.3333, 0.5059], ["Ga", 0.8333, 0.6667, 0.5059], ["Ga", 0.8333, 0.1667, 0.5059], ["N", 0.1667, 0.6667, 0.4917], ["N", 0.3333, 1.0, 0.4917], ["N", 0.1667, 0.1667, 0.4917], ["N", 0.3333, 0.5, 0.4917], ["N", 0.5, 0.8333, 0.4917], ["N", 0.5, 0.3333, 0.4917], ["N", 0.6667, 0.6667, 0.4917], ["N", 0.8333, 1.0, 0.4917], ["N", 0.6667, 0.1667, 0.4917], ["N", 0.8333, 0.5, 0.4917], ["N", 0.0, 0.8333, 0.4917], ["N", 1.0, 0.3333, 0.4917], ["Ga", 0.1667, 0.6667, 0.4484], ["Ga", 0.3333, 1.0, 0.4484], ["Ga", 0.1667, 0.1667, 0.4484], ["Ga", 0.3333, 0.5, 0.4484], ["Ga", 0.5, 0.8333, 0.4484], ["Ga", 0.5, 0.3333, 0.4484], ["Ga", 0.6667, 0.6667, 0.4484], ["Ga", 0.8333, 1.0, 0.4484], ["Ga", 0.6667, 0.1667, 0.4484], ["Ga", 0.8333, 0.5, 0.4484], ["Ga", 0.0, 0.8333, 0.4484], ["Ga", 1.0, 0.3333, 0.4484], ["N", 0.0, 0.5, 0.4342], ["N", 0.1667, 0.8333, 0.4342], ["N", 0.0, 0.0, 0.4342], ["N", 0.1667, 0.3333, 0.4342], ["N", 0.3333, 0.6667, 0.4342], ["N", 0.3333, 0.1667, 0.4342], ["N", 0.5, 0.5, 0.4342], ["N", 0.6667, 0.8333, 0.4342], ["N", 0.5, 0.0, 0.4342], ["N", 0.6667, 0.3333, 0.4342], ["N", 0.8333, 0.6667, 0.4342], ["N", 0.8333, 0.1667, 0.4342], ["Ga", 0.0, 0.5, 0.3909], ["Ga", 0.1667, 0.8333, 0.3909], ["Ga", 0.0, 0.0, 0.3909], ["Ga", 0.1667, 0.3333, 0.3909], ["Ga", 0.3333, 0.6667, 0.3909], ["Ga", 0.3333, 0.1667, 0.3909], ["Ga", 0.5, 0.5, 0.3909], ["Ga", 0.6667, 0.8333, 0.3909], ["Ga", 0.5, 0.0, 0.3909], ["Ga", 0.6667, 0.3333, 0.3909], ["Ga", 0.8333, 0.6667, 0.3909], ["Ga", 0.8333, 0.1667, 0.3909], ["N", 0.1667, 0.6667, 0.3768], ["N", 0.3333, 1.0, 0.3768], ["N", 0.1667, 0.1667, 0.3768], ["N", 0.3333, 0.5, 0.3768], ["N", 0.5, 0.8333, 0.3768], ["N", 0.5, 0.3333, 0.3768], ["N", 0.6667, 0.6667, 0.3768], ["N", 0.8333, 1.0, 0.3768], ["N", 0.6667, 0.1667, 0.3768], ["N", 0.8333, 0.5, 0.3768], ["N", 0.0, 0.8333, 0.3768], ["N", 1.0, 0.3333, 0.3768], ["H", 0.3333, 1.0, 0.3542], ["H", 0.1667, 0.1667, 0.3542], ["H", 0.3333, 0.5, 0.3542], ["H", 0.5, 0.8333, 0.3542], ["H", 0.6667, 0.6667, 0.3542], ["H", 0.6667, 0.1667, 0.3542], ["H", 0.8333, 0.5, 0.3542], ["H", 0.0, 0.8333, 0.3542], ["H", 1.0, 0.3333, 0.3542], ["Ga", 0.9949, 0.4947, 0.9995], ["Ga", 0.1649, 0.8365, 0.9982], ["Ga", 0.0014, 0.0001, 0.0022], ["Ga", 0.1642, 0.3307, 0.0013], ["Ga", 0.3302, 0.6656, 0.0022], ["Ga", 0.3341, 0.1663, 0.0013], ["Ga", 0.4952, 0.5001, 0.9983], ["Ga", 0.6638, 0.829, 0.0034], ["Ga", 0.4985, 0.9964, 0.9986], ["Ga", 0.6656, 0.334, 0.0004], ["Ga", 0.8356, 0.6712, 0.998], ["Ga", 0.8323, 0.166, 0.0016], ["N", 0.1602, 0.6663, 0.0131], ["N", 0.3339, 0.9979, 0.0138], ["N", 0.1679, 0.1664, 0.0147], ["N", 0.3309, 0.4984, 0.0152], ["N", 0.498, 0.8326, 0.0148], ["N", 0.5003, 0.3365, 0.014], ["N", 0.6654, 0.6618, 0.0138], ["N", 0.8325, 0.9996, 0.0153], ["N", 0.6636, 0.1645, 0.0139], ["N", 0.8318, 0.5023, 0.0133], ["N", 0.9997, 0.8333, 0.0149], ["N", 0.9982, 0.3312, 0.0152], ["Ga", 0.165, 0.6668, 0.0568], ["Ga", 0.3333, 0.9991, 0.057], ["Ga", 0.1671, 0.1669, 0.0578], ["Ga", 0.3337, 0.4997, 0.0576], ["Ga", 0.4996, 0.8338, 0.0578], ["Ga", 0.5004, 0.3346, 0.0571], ["Ga", 0.6667, 0.6647, 0.0571], ["Ga", 0.8337, 0.0004, 0.0581], ["Ga", 0.6658, 0.166, 0.0572], ["Ga", 0.8333, 0.5009, 0.0568], ["Ga", 1.0, 0.8326, 0.0574], ["Ga", 0.0001, 0.3334, 0.0578], ["N", 0.0, 0.5, 0.0716], ["N", 0.1667, 0.8333, 0.0716], ["N", 0.0, 0.0, 0.0716], ["N", 0.1667, 0.3333, 0.0716], ["N", 0.3333, 0.6667, 0.0716], ["N", 0.3333, 0.1667, 0.0716], ["N", 0.5, 0.5, 0.0716], ["N", 0.6667, 0.8333, 0.0716], ["N", 0.5, 0.0, 0.0716], ["N", 0.6667, 0.3333, 0.0716], ["N", 0.8333, 0.6667, 0.0716], ["N", 0.8333, 0.1667, 0.0716], ["Ga", 0.0, 0.5, 0.1149], ["Ga", 0.1667, 0.8333, 0.1149], ["Ga", 0.0, 0.0, 0.1149], ["Ga", 0.1667, 0.3333, 0.1149], ["Ga", 0.3333, 0.6667, 0.1149], ["Ga", 0.3333, 0.1667, 0.1149], ["Ga", 0.5, 0.5, 0.1149], ["Ga", 0.6667, 0.8333, 0.1149], ["Ga", 0.5, 0.0, 0.1149], ["Ga", 0.6667, 0.3333, 0.1149], ["Ga", 0.8333, 0.6667, 0.1149], ["Ga", 0.8333, 0.1667, 0.1149], ["N", 0.1667, 0.6667, 0.1291], ["N", 0.3333, 1.0, 0.1291], ["N", 0.1667, 0.1667, 0.1291], ["N", 0.3333, 0.5, 0.1291], ["N", 0.5, 0.8333, 0.1291], ["N", 0.5, 0.3333, 0.1291], ["N", 0.6667, 0.6667, 0.1291], ["N", 0.8333, 1.0, 0.1291], ["N", 0.6667, 0.1667, 0.1291], ["N", 0.8333, 0.5, 0.1291], ["N", 0.0, 0.8333, 0.1291], ["N", 1.0, 0.3333, 0.1291], ["Ga", 0.1667, 0.6667, 0.1724], ["Ga", 0.3333, 1.0, 0.1724], ["Ga", 0.1667, 0.1667, 0.1724], ["Ga", 0.3333, 0.5, 0.1724], ["Ga", 0.5, 0.8333, 0.1724], ["Ga", 0.5, 0.3333, 0.1724], ["Ga", 0.6667, 0.6667, 0.1724], ["Ga", 0.8333, 1.0, 0.1724], ["Ga", 0.6667, 0.1667, 0.1724], ["Ga", 0.8333, 0.5, 0.1724], ["Ga", 0.0, 0.8333, 0.1724], ["Ga", 1.0, 0.3333, 0.1724], ["N", 0.0, 0.5, 0.1865], ["N", 0.1667, 0.8333, 0.1865], ["N", 0.0, 0.0, 0.1865], ["N", 0.1667, 0.3333, 0.1865], ["N", 0.3333, 0.6667, 0.1865], ["N", 0.3333, 0.1667, 0.1865], ["N", 0.5, 0.5, 0.1865], ["N", 0.6667, 0.8333, 0.1865], ["N", 0.5, 0.0, 0.1865], ["N", 0.6667, 0.3333, 0.1865], ["N", 0.8333, 0.6667, 0.1865], ["N", 0.8333, 0.1667, 0.1865], ["Ga", 0.0, 0.5, 0.2299], ["Ga", 0.1667, 0.8333, 0.2299], ["Ga", 0.0, 0.0, 0.2299], ["Ga", 0.1667, 0.3333, 0.2299], ["Ga", 0.3333, 0.6667, 0.2299], ["Ga", 0.3333, 0.1667, 0.2299], ["Ga", 0.5, 0.5, 0.2299], ["Ga", 0.6667, 0.8333, 0.2299], ["Ga", 0.5, 0.0, 0.2299], ["Ga", 0.6667, 0.3333, 0.2299], ["Ga", 0.8333, 0.6667, 0.2299], ["Ga", 0.8333, 0.1667, 0.2299], ["N", 0.1667, 0.6667, 0.244], ["N", 0.3333, 1.0, 0.244], ["N", 0.1667, 0.1667, 0.244], ["N", 0.3333, 0.5, 0.244], ["N", 0.5, 0.8333, 0.244], ["N", 0.5, 0.3333, 0.244], ["N", 0.6667, 0.6667, 0.244], ["N", 0.8333, 1.0, 0.244], ["N", 0.6667, 0.1667, 0.244], ["N", 0.8333, 0.5, 0.244], ["N", 0.0, 0.8333, 0.244], ["N", 1.0, 0.3333, 0.244], ["H", 0.3333, 1.0, 0.2666], ["H", 0.1667, 0.1667, 0.2666], ["H", 0.3333, 0.5, 0.2666], ["H", 0.5, 0.8333, 0.2666], ["H", 0.6667, 0.6667, 0.2666], ["H", 0.6667, 0.1667, 0.2666], ["H", 0.8333, 0.5, 0.2666], ["H", 0.0, 0.8333, 0.2666], ["H", 1.0, 0.3333, 0.2666], ["O", 0.5362, 0.5888, 0.8398], ["Ta", 0.0083, 0.8429, 0.9327], ["O", 0.0163, 0.0573, 0.6612], ["O", 0.3628, 0.4948, 0.9064], ["O", 0.761, 0.1545, 0.8373], ["O", 0.6467, 0.6454, 0.9026], ["O", 0.6394, 0.1705, 0.9183], ["O", 0.255, 0.8486, 0.7175], ["O", 0.1531, 0.8687, 0.9584], ["O", 0.1183, 0.9239, 0.8291], ["O", 0.094, 0.4976, 0.7569], ["Ta", 0.6249, 0.8452, 0.7386], ["O", 0.0217, 0.1504, 0.7859], ["O", 0.386, 0.0394, 0.9084], ["O", 0.4861, 0.5421, 0.6579], ["Ta", 0.8448, 0.016, 0.6828], ["O", 0.175, 0.8186, 0.6613], ["O", 0.9034, 0.7517, 0.773], ["O", 0.824, 0.6385, 0.6588], ["Ta", 0.8218, 0.4477, 0.8081], ["O", 0.5134, 0.3551, 0.9103], ["O", 0.5434, 0.7116, 0.7056], ["O", 0.0062, 0.535, 0.6618], ["Ta", 0.6801, 0.7032, 0.8639], ["O", 0.2465, 0.8197, 0.8666], ["O", 0.7667, 0.5809, 0.7155], ["Ta", 0.176, 0.6961, 0.6897], ["Ta", 0.5548, 0.1033, 0.8341], ["O", 0.3447, 0.5822, 0.789], ["O", 0.3618, 0.1801, 0.9613], ["Ta", 0.387, 0.5655, 0.6882], ["O", 0.9332, 0.361, 0.8074], ["Ta", 0.2356, 0.6448, 0.8786], ["Ta", 0.5017, 0.3297, 0.7856], ["O", 0.2246, 0.1063, 0.7144], ["Ta", 0.2588, 0.498, 0.9387], ["O", 0.8403, 0.6919, 0.8576], ["O", 0.7442, 0.9878, 0.767], ["O", 0.882, 0.9051, 0.9124], ["Ta", 0.2288, 0.9761, 0.865], ["O", 0.1358, 0.9888, 0.897], ["Ta", 0.9188, 0.109, 0.7498], ["O", 0.1611, 0.3354, 0.9606], ["Ta", 0.0742, 0.8117, 0.7939], ["O", 0.4009, 0.124, 0.8504], ["O", 0.9662, 0.6296, 0.8141], ["Ta", 0.9999, 0.2415, 0.82], ["O", 0.0002, 0.7132, 0.9046], ["O", 0.8681, 0.7088, 0.9578], ["O", 0.8171, 0.1582, 0.6626], ["Al", 0.929, 0.4264, 0.7392], ["O", 0.1754, 0.3668, 0.8286], ["O", 0.8361, 0.9287, 0.721], ["O", 0.4671, 0.5063, 0.9583], ["O", 0.4996, 0.1247, 0.716], ["Ta", 0.8362, 0.5135, 0.6843], ["Ta", 0.7812, 0.0711, 0.8727], ["O", 0.8232, 0.442, 0.9076], ["O", 0.8825, 0.2169, 0.9029], ["Ta", 0.6438, 0.1615, 0.6901], ["O", 0.6818, 0.9608, 0.9117], ["O", 0.6472, 0.7078, 0.7582], ["O", 0.6853, 0.0242, 0.708], ["O", 0.5466, 0.4289, 0.7504], ["O", 0.7237, 0.8869, 0.8578], ["O", 0.308, 0.6612, 0.6622], ["Ta", 0.4918, 0.21, 0.9327], ["O", 0.7985, 0.3408, 0.7088], ["O", 0.1399, 0.5158, 0.9113], ["O", 0.9614, 0.1283, 0.8541], ["Ta", 0.5005, 0.9541, 0.9161], ["O", 0.2049, 0.7528, 0.7845], ["O", 0.8254, 0.1477, 0.9597], ["O", 0.1838, 0.3626, 0.6607], ["O", 0.3822, 0.7669, 0.9064], ["Al", 0.5135, 0.5067, 0.9213], ["O", 0.6826, 0.5119, 0.7975], ["O", 0.9891, 0.0002, 0.9613], ["O", 0.3224, 0.6072, 0.85], ["Ta", 0.8272, 0.3083, 0.9331], ["O", 0.7282, 0.8673, 0.6595], ["Ta", 0.8961, 0.5657, 0.8756], ["O", 0.9535, 0.4356, 0.9607], ["O", 0.5712, 0.0181, 0.872], ["O", 0.8296, 0.47, 0.7635], ["O", 0.6916, 0.3421, 0.6622], ["O", 0.7653, 0.423, 0.849], ["Ta", 0.1959, 0.2273, 0.6859], ["O", 0.1578, 0.9435, 0.7632], ["O", 0.6207, 0.2614, 0.8053], ["O", 0.4721, 0.9597, 0.8115], ["Ta", 0.2692, 0.6499, 0.7627], ["O", 0.6634, 0.3131, 0.9593], ["O", 0.8871, 0.2515, 0.7494], ["Ta", 0.8189, 0.9765, 0.9423], ["O", 0.6814, 0.8327, 0.9628], ["O", 0.0176, 0.1726, 0.7102], ["Al", 0.3602, 0.5043, 0.8228], ["O", 0.492, 0.9761, 0.9573], ["O", 0.318, 0.6546, 0.9621], ["Ta", 0.7342, 0.5959, 0.7562], ["O", 0.3097, 0.1968, 0.6601], ["O", 0.5272, 0.0511, 0.6599], ["O", 0.0477, 0.5552, 0.8621], ["O", 0.3225, 0.3911, 0.7081], ["O", 0.2697, 0.6166, 0.7158], ["O", 0.0045, 0.5904, 0.7128], ["Ta", 0.3092, 0.0299, 0.7352], ["O", 0.4542, 0.8174, 0.7507], ["O", 0.386, 0.3656, 0.8071], ["O", 0.3996, 0.1511, 0.7683]]}, "structure_after_r2scan": {"lattice_angstrom": [[9.567, 5.524, 0.0], [-9.567, 5.524, 0.0], [0.0, 0.0, 45.198]], "sites_fractional": [["Ga", 0.0015, 0.5048, 0.6206], ["Ga", 0.1681, 0.8339, 0.6215], ["Ga", 0.0035, 0.0073, 0.6201], ["Ga", 0.1692, 0.3386, 0.6209], ["Ga", 0.331, 0.6667, 0.6202], ["Ga", 0.3318, 0.1694, 0.621], ["Ga", 0.5002, 0.5033, 0.619], ["Ga", 0.6714, 0.8349, 0.6198], ["Ga", 0.5017, 0.0046, 0.6202], ["Ga", 0.6683, 0.3347, 0.6207], ["Ga", 0.8327, 0.6666, 0.6198], ["Ga", 0.8321, 0.1683, 0.621], ["N", 0.1674, 0.6688, 0.6058], ["N", 0.3329, 0.0024, 0.6071], ["N", 0.1679, 0.172, 0.6057], ["N", 0.3327, 0.503, 0.6054], ["N", 0.5015, 0.8348, 0.608], ["N", 0.5014, 0.3349, 0.6073], ["N", 0.6684, 0.6687, 0.6056], ["N", 0.8358, 0.0046, 0.6059], ["N", 0.6688, 0.1699, 0.6059], ["N", 0.8339, 0.5, 0.6057], ["N", 0.0015, 0.8373, 0.6079], ["N", 0.9999, 0.3357, 0.6077], ["Ga", 0.1666, 0.6668, 0.5631], ["Ga", 0.333, 0.0003, 0.5637], ["Ga", 0.1669, 0.1677, 0.5632], ["Ga", 0.3327, 0.5002, 0.5629], ["Ga", 0.5001, 0.8334, 0.5638], ["Ga", 0.5003, 0.3332, 0.5636], ["Ga", 0.6671, 0.667, 0.5629], ["Ga", 0.834, 0.0011, 0.5631], ["Ga", 0.6675, 0.1675, 0.5632], ["Ga", 0.8334, 0.4995, 0.5631], ["Ga", 0.0005, 0.834, 0.5639], ["Ga", 1.0, 0.3336, 0.564], ["N", 0.0, 0.5, 0.5492], ["N", 0.1667, 0.8333, 0.5492], ["N", 0.0, 0.0, 0.5492], ["N", 0.1667, 0.3333, 0.5492], ["N", 0.3333, 0.6667, 0.5492], ["N", 0.3333, 0.1667, 0.5492], ["N", 0.5, 0.5, 0.5492], ["N", 0.6667, 0.8333, 0.5492], ["N", 0.5, 0.0, 0.5492], ["N", 0.6667, 0.3333, 0.5492], ["N", 0.8333, 0.6667, 0.5492], ["N", 0.8333, 0.1667, 0.5492], ["Ga", 0.0, 0.5, 0.5059], ["Ga", 0.1667, 0.8333, 0.5059], ["Ga", 0.0, 0.0, 0.5059], ["Ga", 0.1667, 0.3333, 0.5059], ["Ga", 0.3333, 0.6667, 0.5059], ["Ga", 0.3333, 0.1667, 0.5059], ["Ga", 0.5, 0.5, 0.5059], ["Ga", 0.6667, 0.8333, 0.5059], ["Ga", 0.5, 0.0, 0.5059], ["Ga", 0.6667, 0.3333, 0.5059], ["Ga", 0.8333, 0.6667, 0.5059], ["Ga", 0.8333, 0.1667, 0.5059], ["N", 0.1667, 0.6667, 0.4917], ["N", 0.3333, 1.0, 0.4917], ["N", 0.1667, 0.1667, 0.4917], ["N", 0.3333, 0.5, 0.4917], ["N", 0.5, 0.8333, 0.4917], ["N", 0.5, 0.3333, 0.4917], ["N", 0.6667, 0.6667, 0.4917], ["N", 0.8333, 1.0, 0.4917], ["N", 0.6667, 0.1667, 0.4917], ["N", 0.8333, 0.5, 0.4917], ["N", 0.0, 0.8333, 0.4917], ["N", 1.0, 0.3333, 0.4917], ["Ga", 0.1667, 0.6667, 0.4484], ["Ga", 0.3333, 1.0, 0.4484], ["Ga", 0.1667, 0.1667, 0.4484], ["Ga", 0.3333, 0.5, 0.4484], ["Ga", 0.5, 0.8333, 0.4484], ["Ga", 0.5, 0.3333, 0.4484], ["Ga", 0.6667, 0.6667, 0.4484], ["Ga", 0.8333, 1.0, 0.4484], ["Ga", 0.6667, 0.1667, 0.4484], ["Ga", 0.8333, 0.5, 0.4484], ["Ga", 0.0, 0.8333, 0.4484], ["Ga", 1.0, 0.3333, 0.4484], ["N", 0.0, 0.5, 0.4342], ["N", 0.1667, 0.8333, 0.4342], ["N", 0.0, 0.0, 0.4342], ["N", 0.1667, 0.3333, 0.4342], ["N", 0.3333, 0.6667, 0.4342], ["N", 0.3333, 0.1667, 0.4342], ["N", 0.5, 0.5, 0.4342], ["N", 0.6667, 0.8333, 0.4342], ["N", 0.5, 0.0, 0.4342], ["N", 0.6667, 0.3333, 0.4342], ["N", 0.8333, 0.6667, 0.4342], ["N", 0.8333, 0.1667, 0.4342], ["Ga", 0.0, 0.5, 0.3909], ["Ga", 0.1667, 0.8333, 0.3909], ["Ga", 0.0, 0.0, 0.3909], ["Ga", 0.1667, 0.3333, 0.3909], ["Ga", 0.3333, 0.6667, 0.3909], ["Ga", 0.3333, 0.1667, 0.3909], ["Ga", 0.5, 0.5, 0.3909], ["Ga", 0.6667, 0.8333, 0.3909], ["Ga", 0.5, 0.0, 0.3909], ["Ga", 0.6667, 0.3333, 0.3909], ["Ga", 0.8333, 0.6667, 0.3909], ["Ga", 0.8333, 0.1667, 0.3909], ["N", 0.1667, 0.6667, 0.3768], ["N", 0.3333, 1.0, 0.3768], ["N", 0.1667, 0.1667, 0.3768], ["N", 0.3333, 0.5, 0.3768], ["N", 0.5, 0.8333, 0.3768], ["N", 0.5, 0.3333, 0.3768], ["N", 0.6667, 0.6667, 0.3768], ["N", 0.8333, 1.0, 0.3768], ["N", 0.6667, 0.1667, 0.3768], ["N", 0.8333, 0.5, 0.3768], ["N", 0.0, 0.8333, 0.3768], ["N", 1.0, 0.3333, 0.3768], ["H", 0.3333, 1.0, 0.3542], ["H", 0.1667, 0.1667, 0.3542], ["H", 0.3333, 0.5, 0.3542], ["H", 0.5, 0.8333, 0.3542], ["H", 0.6667, 0.6667, 0.3542], ["H", 0.6667, 0.1667, 0.3542], ["H", 0.8333, 0.5, 0.3542], ["H", 0.0, 0.8333, 0.3542], ["H", 1.0, 0.3333, 0.3542], ["Ga", 0.9954, 0.4933, 0.9996], ["Ga", 0.1644, 0.834, 0.9977], ["Ga", 0.0012, 0.998, 0.0015], ["Ga", 0.1642, 0.329, 0.0019], ["Ga", 0.3308, 0.6636, 0.0019], ["Ga", 0.3351, 0.1642, 0.0009], ["Ga", 0.4959, 0.4985, 0.9983], ["Ga", 0.6676, 0.8314, 0.0022], ["Ga", 0.4979, 0.9931, 0.9985], ["Ga", 0.6667, 0.3307, 0.0002], ["Ga", 0.8352, 0.669, 0.9979], ["Ga", 0.833, 0.1632, 0.0039], ["N", 0.1612, 0.6649, 0.0129], ["N", 0.3334, 0.9953, 0.0136], ["N", 0.1688, 0.1641, 0.0144], ["N", 0.3319, 0.4966, 0.0152], ["N", 0.4993, 0.8306, 0.0144], ["N", 0.5016, 0.3347, 0.0136], ["N", 0.6655, 0.6619, 0.0132], ["N", 0.8353, 0.9979, 0.0162], ["N", 0.6626, 0.1615, 0.0143], ["N", 0.8315, 0.5002, 0.0132], ["N", 0.9998, 0.8315, 0.0145], ["N", 0.9995, 0.3312, 0.0158], ["Ga", 0.1652, 0.6669, 0.0567], ["Ga", 0.3331, 0.9986, 0.0568], ["Ga", 0.167, 0.1663, 0.0577], ["Ga", 0.3338, 0.4996, 0.0577], ["Ga", 0.5, 0.8337, 0.0575], ["Ga", 0.5005, 0.3343, 0.057], ["Ga", 0.6667, 0.6651, 0.0568], ["Ga", 0.834, 0.9996, 0.0585], ["Ga", 0.665, 0.1656, 0.0575], ["Ga", 0.8331, 0.5007, 0.0567], ["Ga", 1.0, 0.8326, 0.0572], ["Ga", 0.0005, 0.3339, 0.0582], ["N", 0.0, 0.5, 0.0716], ["N", 0.1667, 0.8333, 0.0716], ["N", 0.0, 0.0, 0.0716], ["N", 0.1667, 0.3333, 0.0716], ["N", 0.3333, 0.6667, 0.0716], ["N", 0.3333, 0.1667, 0.0716], ["N", 0.5, 0.5, 0.0716], ["N", 0.6667, 0.8333, 0.0716], ["N", 0.5, 0.0, 0.0716], ["N", 0.6667, 0.3333, 0.0716], ["N", 0.8333, 0.6667, 0.0716], ["N", 0.8333, 0.1667, 0.0716], ["Ga", 0.0, 0.5, 0.1149], ["Ga", 0.1667, 0.8333, 0.1149], ["Ga", 0.0, 0.0, 0.1149], ["Ga", 0.1667, 0.3333, 0.1149], ["Ga", 0.3333, 0.6667, 0.1149], ["Ga", 0.3333, 0.1667, 0.1149], ["Ga", 0.5, 0.5, 0.1149], ["Ga", 0.6667, 0.8333, 0.1149], ["Ga", 0.5, 0.0, 0.1149], ["Ga", 0.6667, 0.3333, 0.1149], ["Ga", 0.8333, 0.6667, 0.1149], ["Ga", 0.8333, 0.1667, 0.1149], ["N", 0.1667, 0.6667, 0.1291], ["N", 0.3333, 1.0, 0.1291], ["N", 0.1667, 0.1667, 0.1291], ["N", 0.3333, 0.5, 0.1291], ["N", 0.5, 0.8333, 0.1291], ["N", 0.5, 0.3333, 0.1291], ["N", 0.6667, 0.6667, 0.1291], ["N", 0.8333, 1.0, 0.1291], ["N", 0.6667, 0.1667, 0.1291], ["N", 0.8333, 0.5, 0.1291], ["N", 0.0, 0.8333, 0.1291], ["N", 1.0, 0.3333, 0.1291], ["Ga", 0.1667, 0.6667, 0.1724], ["Ga", 0.3333, 1.0, 0.1724], ["Ga", 0.1667, 0.1667, 0.1724], ["Ga", 0.3333, 0.5, 0.1724], ["Ga", 0.5, 0.8333, 0.1724], ["Ga", 0.5, 0.3333, 0.1724], ["Ga", 0.6667, 0.6667, 0.1724], ["Ga", 0.8333, 1.0, 0.1724], ["Ga", 0.6667, 0.1667, 0.1724], ["Ga", 0.8333, 0.5, 0.1724], ["Ga", 0.0, 0.8333, 0.1724], ["Ga", 1.0, 0.3333, 0.1724], ["N", 0.0, 0.5, 0.1865], ["N", 0.1667, 0.8333, 0.1865], ["N", 0.0, 0.0, 0.1865], ["N", 0.1667, 0.3333, 0.1865], ["N", 0.3333, 0.6667, 0.1865], ["N", 0.3333, 0.1667, 0.1865], ["N", 0.5, 0.5, 0.1865], ["N", 0.6667, 0.8333, 0.1865], ["N", 0.5, 0.0, 0.1865], ["N", 0.6667, 0.3333, 0.1865], ["N", 0.8333, 0.6667, 0.1865], ["N", 0.8333, 0.1667, 0.1865], ["Ga", 0.0, 0.5, 0.2299], ["Ga", 0.1667, 0.8333, 0.2299], ["Ga", 0.0, 0.0, 0.2299], ["Ga", 0.1667, 0.3333, 0.2299], ["Ga", 0.3333, 0.6667, 0.2299], ["Ga", 0.3333, 0.1667, 0.2299], ["Ga", 0.5, 0.5, 0.2299], ["Ga", 0.6667, 0.8333, 0.2299], ["Ga", 0.5, 0.0, 0.2299], ["Ga", 0.6667, 0.3333, 0.2299], ["Ga", 0.8333, 0.6667, 0.2299], ["Ga", 0.8333, 0.1667, 0.2299], ["N", 0.1667, 0.6667, 0.244], ["N", 0.3333, 1.0, 0.244], ["N", 0.1667, 0.1667, 0.244], ["N", 0.3333, 0.5, 0.244], ["N", 0.5, 0.8333, 0.244], ["N", 0.5, 0.3333, 0.244], ["N", 0.6667, 0.6667, 0.244], ["N", 0.8333, 1.0, 0.244], ["N", 0.6667, 0.1667, 0.244], ["N", 0.8333, 0.5, 0.244], ["N", 0.0, 0.8333, 0.244], ["N", 1.0, 0.3333, 0.244], ["H", 0.3333, 1.0, 0.2666], ["H", 0.1667, 0.1667, 0.2666], ["H", 0.3333, 0.5, 0.2666], ["H", 0.5, 0.8333, 0.2666], ["H", 0.6667, 0.6667, 0.2666], ["H", 0.6667, 0.1667, 0.2666], ["H", 0.8333, 0.5, 0.2666], ["H", 0.0, 0.8333, 0.2666], ["H", 1.0, 0.3333, 0.2666], ["O", 0.5251, 0.5524, 0.8403], ["Ta", 0.0027, 0.8282, 0.9316], ["O", 0.0121, 0.049, 0.6611], ["O", 0.3572, 0.4708, 0.9062], ["O", 0.7708, 0.1338, 0.838], ["O", 0.6414, 0.6287, 0.9025], ["O", 0.6442, 0.1523, 0.9192], ["O", 0.2538, 0.8334, 0.7173], ["O", 0.1483, 0.8562, 0.9575], ["O", 0.1238, 0.9049, 0.8295], ["O", 0.0899, 0.473, 0.7555], ["Ta", 0.6174, 0.821, 0.7388], ["O", 0.0091, 0.126, 0.7865], ["O", 0.3911, 0.025, 0.9065], ["O", 0.4828, 0.5257, 0.658], ["Ta", 0.8387, 0.0045, 0.683], ["O", 0.1732, 0.8068, 0.6612], ["O", 0.8984, 0.732, 0.7747], ["O", 0.8221, 0.6285, 0.6592], ["Ta", 0.8213, 0.4253, 0.808], ["O", 0.5205, 0.3409, 0.9107], ["O", 0.5361, 0.6929, 0.7053], ["O", 0.0031, 0.5243, 0.6617], ["Ta", 0.6699, 0.6741, 0.8632], ["O", 0.2471, 0.7993, 0.8671], ["O", 0.7668, 0.5689, 0.7165], ["Ta", 0.1734, 0.6818, 0.6893], ["Ta", 0.5627, 0.0849, 0.8338], ["O", 0.3374, 0.5544, 0.7888], ["O", 0.3685, 0.1707, 0.9611], ["Ta", 0.379, 0.5454, 0.6877], ["O", 0.9342, 0.3414, 0.8073], ["Ta", 0.2381, 0.6244, 0.8783], ["Ta", 0.5004, 0.3061, 0.7859], ["O", 0.2185, 0.0903, 0.7154], ["Ta", 0.2622, 0.4869, 0.9392], ["O", 0.8286, 0.6622, 0.857], ["O", 0.7332, 0.9674, 0.7669], ["O", 0.887, 0.8986, 0.9111], ["Ta", 0.2375, 0.9598, 0.8653], ["O", 0.139, 0.9682, 0.8967], ["Ta", 0.9079, 0.09, 0.7502], ["O", 0.1578, 0.327, 0.9611], ["Ta", 0.0714, 0.7897, 0.7949], ["O", 0.409, 0.1062, 0.8492], ["O", 0.9617, 0.6092, 0.8158], ["Ta", 0.9919, 0.2153, 0.8213], ["O", 0.986, 0.6898, 0.9045], ["O", 0.8623, 0.7006, 0.9575], ["O", 0.8138, 0.1485, 0.6627], ["Al", 0.9245, 0.4084, 0.7388], ["O", 0.1693, 0.3394, 0.8296], ["O", 0.826, 0.9116, 0.7208], ["O", 0.4643, 0.4962, 0.9579], ["O", 0.4933, 0.1111, 0.7155], ["Ta", 0.8337, 0.5029, 0.6846], ["Ta", 0.78, 0.0368, 0.8732], ["O", 0.8357, 0.4128, 0.9051], ["O", 0.8796, 0.1649, 0.9091], ["Ta", 0.6392, 0.149, 0.6901], ["O", 0.672, 0.9256, 0.9109], ["O", 0.6401, 0.6862, 0.7588], ["O", 0.6797, 0.0115, 0.7077], ["O", 0.5459, 0.4057, 0.7507], ["O", 0.7143, 0.8586, 0.8558], ["O", 0.3052, 0.6483, 0.6617], ["Ta", 0.4942, 0.1912, 0.9323], ["O", 0.7953, 0.3278, 0.7084], ["O", 0.1402, 0.5006, 0.9117], ["O", 0.9614, 0.1015, 0.8556], ["Ta", 0.5029, 0.9356, 0.9162], ["O", 0.1973, 0.7245, 0.7852], ["O", 0.8324, 0.1481, 0.963], ["O", 0.1847, 0.3537, 0.6618], ["O", 0.3844, 0.7482, 0.9063], ["Al", 0.5099, 0.4879, 0.9211], ["O", 0.6786, 0.4887, 0.7982], ["O", 0.9932, 0.9972, 0.9603], ["O", 0.3222, 0.5861, 0.8492], ["Ta", 0.8292, 0.2928, 0.9352], ["O", 0.7247, 0.857, 0.6592], ["Ta", 0.898, 0.545, 0.8744], ["O", 0.9528, 0.4325, 0.961], ["O", 0.5794, 0.0057, 0.8725], ["O", 0.8311, 0.4561, 0.7636], ["O", 0.688, 0.3325, 0.6622], ["O", 0.7641, 0.3963, 0.8489], ["Ta", 0.1899, 0.2102, 0.6867], ["O", 0.1547, 0.9192, 0.7636], ["O", 0.6256, 0.2387, 0.804], ["O", 0.4788, 0.9361, 0.8127], ["Ta", 0.2632, 0.6248, 0.7629], ["O", 0.6681, 0.3005, 0.9591], ["O", 0.8764, 0.2323, 0.7497], ["Ta", 0.8363, 0.9921, 0.9396], ["O", 0.6978, 0.8556, 0.9625], ["O", 0.0109, 0.1551, 0.7106], ["Al", 0.3518, 0.4752, 0.8227], ["O", 0.4878, 0.9689, 0.9571], ["O", 0.3184, 0.6453, 0.962], ["Ta", 0.7311, 0.5766, 0.7574], ["O", 0.3021, 0.1801, 0.6605], ["O", 0.5238, 0.0395, 0.6597], ["O", 0.0519, 0.5372, 0.8615], ["O", 0.3184, 0.374, 0.7086], ["O", 0.2634, 0.5987, 0.7149], ["O", 0.0026, 0.5762, 0.7128], ["Ta", 0.3042, 0.0116, 0.7354], ["O", 0.4463, 0.7929, 0.751], ["O", 0.3796, 0.3385, 0.8064], ["O", 0.3986, 0.1257, 0.7689]]}, "definitions": "The barrier for holes is the channel's valence edge less the insulator's, and that for electrons is the insulator's conduction edge less the channel's. By our own rule, the glass's valence edge passes over one filled level for every 20 anions, which in oxides usually puts it 0.2 to 0.7 eV under the highest, and with nitrogen can put it further. Its conduction edge passes over up to as many empty levels that are spread over fewer than ten atoms.", "run_times": ["r²SCAN and HSE06 on the channel's crystal (4 atoms): 11 s on 16 vCPUs (Intel Xeon).", "melt, quench and vibrations of the glass with PET-MAD, 6 runs (102 atoms): 797 to 1,451 s each on 4 vCPUs (AMD EPYC, Intel Xeon).", "r²SCAN relaxation of the glass in the DFT code, 6 runs (102 atoms): 92 to 294 s each on 16 vCPUs (AMD EPYC).", "levels of the glass in the DFT code, once with HSE06 and twice with dielectric-dependent PBE0, 6 runs (102 atoms): 207 to 438 s each on 16 vCPUs (AMD EPYC, Intel Xeon).", "melt and quench of the insulator on the channel with PET-MAD, 10 runs (279 atoms): 1,148 to 1,778 s each on 16 vCPUs (AMD EPYC, Intel Xeon).", "r²SCAN relaxation of the stack in the DFT code, 10 runs (369 atoms): 401 to 1,709 s each on 16 vCPUs (AMD EPYC, Intel Xeon)."]}